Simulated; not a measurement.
{"fragment": "RhF6", "formula": "RhF6", "covered_by": "H*, 20 in the cell, or 12.6 a nm²", "face": "MnP-type RhSi(011)", "about": "Part of a network of reactions for the thermal atomic layer deposition of RhSi on itself. The slab was cut from the crystal at rev-vdW-DF2's lattice (a = 5.570, b = 3.107, c = 6.393 Å), and is 7.0 Å thick, with its lowest 50% of atoms held and Si outermost. In rev-vdW-DF2 it had the lowest surface energy of 38 endings of 9 low-index faces that aren't polar, each in its smallest cell, at chemical potentials midway between those of the film's equilibria with its two neighbouring solids. In rev-vdW-DF2's tests of this slab with Cl, CO and an adatom, a finer k-mesh than the energies' moved an energy of adsorption by up to 0.02 eV (1.2%), and more held layers by 0.05 eV (3.8%), where the percentages are of those energies' mean size. The film is taken to be this form of the crystal, though it may grow in another, or be amorphous.", "method": "Plane-wave PAW DFT in our DFT code. rev-vdW-DF2 made the structures and vibrations, from starts that learned potentials proposed, and r²SCAN+rVV10, optB88-vdW and RPBE are single points on those structures. optB88-vdW is close kin to rev-vdW-DF2, so their agreement shows little. RPBE has no dispersion, so it binds large fragments too weakly, to the slab and to each other. A star marks what is adsorbed. Energies are electronic, with no zero-point energy unless they say so. PET-MAD ran with D3 dispersion. The slab is Rh48Si48, with its lowest 48 atoms held, in a cell of 1.58 nm² by 25 Å, with a dipole correction. Its k-mesh is 2×2 shifted for structures and 2×2 shifted for energies, which are extrapolated from a Gaussian smearing of 0.2 eV. Each energy had a search for lower electronic states. rev-vdW-DF2's also tested for a magnet, and the other methods have spin only where it found one. In a bond or a structure the slab's atoms are marked (s) and the layer's (l), and z is from the slab's highest atom under the layer alone. Atoms count as bonded within 1.22 times the sum of their covalent radii plus 0.1 Å, and hollows of different stacking aren't told apart. Wavenumbers are with the slab held still, so by the reduced mass the stretch of a bond to one of its atoms is too low, by up to about half where that atom is much the lighter. The layer is held still too, so the stretch of a heavy atom's bond to one of its light atoms can be several times too low. The layer's copies are spectators, and whatever the equation names is added to them. Every structure has that same count, which stay whole on the slab but are arranged anew, and its energy is taken against the layer alone, as its own search arranged it, which needn't be the lowest way. What is added can squeeze the spectators into the rest of a small cell, which can cost more than on a wide face at this coverage. Only a metal atom that is added, bare or in a complex, may bond to spectators, and not if one of its ligands is their like. Any other bond to one counts as another species, and so as another step. Whether such a layer would form, or last at a process's temperature, isn't tested here.", "the_layer_alone_in_rev-vdW-DF2": {"copies_by_their_bonds": {"H to 1 Rh": 12, "H to 1 Si": 8}}, "known_errors": ["Against 9 binding energies of H, O and small molecules on Ru, Rh and Ir, derived from measurements, the mean absolute error was 0.33 eV (29% of the mean size) in rev-vdW-DF2, 0.49 (43%) in r²SCAN+rVV10, 0.33 (29%) in optB88-vdW and 0.29 (25%) in RPBE. In rev-vdW-DF2, all of them were too strong. RPBE's error is mostly that of NH₃ and two alkanes, which it binds too weakly or not at all. In rev-vdW-DF2, 7 differences between them of over 0.2 eV (0.61 on average) were 25% off, and 100% had the right sign. So rev-vdW-DF2 missed our pass mark (0.2 eV and 25%, with differences under 50% off and 85% right in sign). Trends between faces are barely tested. No measured case had a halogen, a precursor or a large ligand, or was on Mo or a compound.", "In all 26 whole reactions that were checked against tabulated enthalpies (of metal halides, carbonyls and RuO₄), all four methods put the way from the gaseous precursor to the film too far uphill, by a mean 1.6 to 1.9 eV a molecule (47% to 57% of the mean size). Their spread doesn't show this error, and how it's shared among the steps is unknown.", "That check is of clean faces. Among spectators only two values were checked, water's binding among O on Ru and CO's barrier to burning among O on Rh (with 0.44 of a layer, against the measured 0.5), and the mean absolute error was 0.18 eV (20% of the mean size) in rev-vdW-DF2, 0.33 (37%) in r²SCAN+rVV10, 0.18 (21%) in optB88-vdW and 0.27 (30%) in RPBE. These are too few for a pass.", "A lower arrangement may exist. A fragment that is no step's reactant has seldom had such a start.", "Of 161 random states and tops on covered faces, a search twice as long from another seed found one lower by over 0.1 eV for 29 (18%), by 1.12 eV at most, and only a higher one for 25. It found one for 1 of the 2 that had none.", "In 14 random cases with no spin in the narrower cells, VASP's r²SCAN+rVV10 gave the saddles' heights over their two ends within 0.008 eV of this program's on average (1.0% of their mean size), and 0.04 eV at worst."], "search": "The learned potential PET-MAD relaxed 56 starts, and then 32 changes to the lowest. The starts brought the free molecule down onto the layer or into a hole in it, or took its poses from the clean face, so a lower form may lie behind a barrier. Some were set aside, as a spectator rose out of contact with the slab (17 starts); it broke up (6 starts); it bonded to a spectator (5 starts). Another learned potential relaxed the lowest again. DFT relaxed 4 of the proposed structures.", "reaction": "RhF6(g) → RhF6*", "its_energy_eV": {"covered": {"rev-vdW-DF2": -5.31, "r²SCAN+rVV10": -5.84, "optB88-vdW": -5.41, "RPBE": -4.14, "range": "1.70 eV, 33% of their mean size (0.53 eV without RPBE)", "signs": "agree"}, "clean": {"rev-vdW-DF2": -6.28, "r²SCAN+rVV10": -6.87, "optB88-vdW": -6.59, "RPBE": -5.44}}, "rise_from_the_clean_face_eV": {"rev-vdW-DF2": 0.97, "r²SCAN+rVV10": 1.03, "optB88-vdW": 1.18, "RPBE": 1.29, "range": "0.32 eV, 29% of their mean size (0.21 eV without RPBE)", "signs": "agree"}, "in_rev-vdW-DF2": {"bonded": "F to 1 Si (×2); F to 1 Rh", "bonded_on_the_clean_face": "F to 1 Si (×2); F to 1 Rh", "bonds_to_the_slab_Å": {"F5–Si(s)": [1.67], "F6–Si(s)": [1.67], "F7–Rh(s)": [2.29]}, "own_bonds_Å": {"Rh1–F2": 1.87, "Rh1–F3": 1.88, "Rh1–F4": 1.87, "Rh1–F5": 2.23, "Rh1–F6": 2.24, "Rh1–F7": 1.99}, "bader_charge_e": -2.06, "bader_charges_e": {"Rh1": 1.71, "F2": -0.49, "F3": -0.52, "F4": -0.49, "F5": -0.82, "F6": -0.82, "F7": -0.62}, "work_function_eV": {"the_layer_alone": 5.13, "with_it": 6.64}, "moment_of_the_cell_μB": 0.59, "to_the_nearest_spectators_Å": ["F7–H(l) 2.24", "F5–H(l) 2.46", "F5–H(l) 2.57"], "structure_Å": "Rh1 0.00 0.00 2.66; F2 -0.45 -1.57 3.56; F3 -0.98 1.12 3.80; F4 1.62 0.25 3.54; F5 -1.85 -0.50 1.53; F6 0.69 1.82 1.55; F7 0.90 -1.08 1.26; Si(s) -1.82 -0.66 -0.13; Si(s) 0.67 1.98 -0.11; Rh(s) 0.48 -0.35 -0.87; H(l) 3.00 -1.22 0.48; H(l) -3.90 -1.58 0.68; H(l) -1.82 1.86 0.49"}, "doubts": ["Some of these results are doubtful; see the notes after them."], "notes_on_the_results": {"doubts": ["On PET-MAD 8 of 56 starts of RhF6* broke up, so it may split where it reaches the slab, as most of those starts put it in a ready hole in the layer. Its state is only the lowest that stayed whole.", "On PET-MAD 75 of 112 starts of RhF6* on the clean face broke up, so it may split as it lands. Its state is only the lowest that stayed whole."]}, "run_times": ["a search for a fragment's layers with the learned potential PET-MAD (134 atoms): 4,256 s on 16 vCPUs (AMD EPYC).", "anneals by molecular dynamics, and relaxations with a learned potential, and not DFT (116 atoms): 100 s on one shared H100.", "relaxations with a learned potential, and not DFT, 2 runs (116 to 123 atoms): 1 to 3 s each on one shared H100.", "rev-vdW-DF2 relaxation of a slab in our DFT code, 8 runs (116 to 123 atoms): 66 to 1,678 s each on 16 vCPUs (AMD EPYC, Intel Xeon).", "rev-vdW-DF2 single point on a slab in our DFT code, with a search for lower electronic states, 4 runs (116 to 123 atoms): 105 to 749 s each on 16 vCPUs (AMD EPYC, Intel Xeon).", "a search for a fragment's poses with the learned potential PET-MAD (103 atoms): 1,405 s on 16 vCPUs (AMD EPYC).", "a search for a fragment's poses among spectators with the learned potential PET-MAD (123 atoms): 474 s on 16 vCPUs (Intel Xeon).", "r²SCAN+rVV10 single point on a slab in our DFT code, with a search for lower electronic states, 2 runs (116 to 123 atoms): 126 to 870 s each on 16 vCPUs (AMD EPYC, Intel Xeon).", "optB88-vdW single point on a slab in our DFT code, with a search for lower electronic states, 2 runs (116 to 123 atoms): 157 to 443 s each on 16 vCPUs (Intel Xeon).", "RPBE single point on a slab in our DFT code, with a search for lower electronic states, 2 runs (116 to 123 atoms): 32 to 380 s each on 16 vCPUs (AMD EPYC, Intel Xeon).", "rev-vdW-DF2 force constants of an adsorbate by finite differences in our DFT code, 2 runs (123 atoms): 895 to 2,555 s each on 16 vCPUs (Intel Xeon)."]}